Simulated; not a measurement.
{"formula": "Mg2Ni3Rh", "space_group": "R-3m", "property": "relaxed structure and formation energy", "method": {"name": "r²SCAN", "program": "dft", "known_error": "On magnetic metals in our tests, it missed measured formation enthalpies by 0.08 eV per atom and volumes by 2% on average. Its competing phases and elements may have used any of our builds. Put on one zero, their energies agreed within 0.13 meV per atom in nine of ten, but about one magnetic run in fifty ended in another state."}, "notes": ["A learned potential took the relaxation's first steps, and DFT finished it. No distortion of lower symmetry was looked for, except any that an order of spins or orbitals brings, so the crystal may be unstable against one.", "The hull is built from a list of measured and predicted phases of these elements, in the same method. Most of those were relaxed by a learned potential and then loosely by DFT, which in a few left the potential's cell as it was.", "In our tests the cohesive energies of 22 transition metals missed by 0.4 eV per atom on average, and a compound carries its elements' errors in proportion.", "The states at the Fermi level are averaged over about 0.1 eV.", "The formation energy is relative to hcp Mg, ferromagnetic fcc Ni and fcc Rh."], "caution": "Some of these results are doubtful; see the notes after them.", "structure": {"cell": {"a": 4.774, "c": 12.324}, "sites": [["Mg", "6c", 0, 0, 0.3762], ["Ni", "9d", 0.5, 0, 0.5], ["Rh", "3a", 0, 0, 0]], "relaxed_in": "r²SCAN", "before_relaxation": {"source": "a calculated one from the Alexandria database", "space_group": "R-3m", "cell": {"a": 4.829, "c": 12.464}, "sites": [["Mg", "6c", 0, 0, 0.3763], ["Ni", "9d", 0.5, 0, 0.5], ["Rh", "3a", 0, 0, 0]]}}, "values": {"formation_energy_eV_per_atom": -0.213, "energy_above_hull_meV_per_atom": 29, "cohesive_energy_eV_per_atom": 4.02, "band_gap_eV": 0.0, "states_at_fermi_level_per_eV_per_atom": 0.81, "unenhanced_sommerfeld_coefficient_mJ_per_K2_per_mol_of_atoms": 1.91, "density_g_per_cm3": 6.71, "volume_Å3_per_atom": 13.51, "magnetic_order": "ferromagnetic", "kind_of_order_is_decided_in_this_method": false, "net_moment_μB_per_formula_unit": 0.39, "dimensions_of_bonding": 3, "is_polar": false, "nearest_neighbours_Å": {"Ni–Ni": 2.39, "Ni–Rh": 2.47, "Mg–Rh": 2.81}, "neighbours": {"Mg": "3 Rh at 2.81 Å, 9 Ni (6 at 2.83 and 3 at 2.93 Å) and 4 Mg (3 at 2.95 and 1 at 3.05 Å)", "Ni": "4 Ni at 2.39 Å, 2 Rh at 2.47 Å and 6 Mg (4 at 2.83 and 2 at 2.93 Å) [icosahedron]", "Rh": "6 Ni at 2.47 Å and 6 Mg at 2.81 Å [icosahedron]"}, "lowest_mixture_of_other_formulas": [{"formula": "MgNi2", "space_group": "P6_3/mmc", "share_of_atoms": 0.5, "formation_energy_eV_per_atom": -0.167, "structure_is_from": "the Materials Project"}, {"formula": "MgRh", "space_group": "Pm-3m", "share_of_atoms": 0.333, "formation_energy_eV_per_atom": -0.467, "structure_is_from": "the Materials Project"}, {"formula": "Ni", "share_of_atoms": 0.167}], "energy_above_that_mixture_meV_per_atom": 26}, "notes_on_the_results": {"notes": ["The crystal lies 29 meV per atom above another structure of this formula, one built by analogy with a form of Mg₂Ni₃Al, in space group P6_3/mmc. That structure has a formation energy of −0.242 eV per atom and 13.5 Å³ per atom, and is listed with 12 atoms in its primitive cell. On its own mesh of k-points, that structure's gap is zero in r²SCAN.", "The relaxed crystal is itself among the listed phases, one from Alexandria.", "The magnetic order is undecided, since the lowest states are too close to rank with confidence. DFT often gives a metal weak moments that the real one lacks, so this one's may not be real."]}, "run_times": {"relaxation_and_ground_state": ["The learned potential PET-OMat, first guess at the structure, which DFT may not use (6 atoms): 7 s on 4 vCPUs (Intel Xeon).", "r²SCAN single point, 10 runs: from 6 s (6 atoms, 432 k-points, light settings) to 31 s (12 atoms, 256 k-points, spin-polarised, light settings) on 4 vCPUs (AMD EPYC), summing to 2.4 min.", "r²SCAN single point, 3 runs (12 atoms, 256 k-points, spin-polarised, light settings): 17 to 20 s each on 16 vCPUs (AMD EPYC), summing to 55 s.", "r²SCAN relaxation, 4 runs (6 atoms): from 8 s (11×11×11 k-mesh, 4 steps) to 16 s (11×11×11 k-mesh, spin-polarised, 4 steps) on 16 vCPUs (AMD EPYC), summing to 45 s.", "r²SCAN single point with band energies (6 atoms, 11×11×11 k-mesh, bands at 288 k-points, spin-polarised): 15 s on 16 vCPUs (AMD EPYC).", "Together these used 41 vCPU-minutes."]}}